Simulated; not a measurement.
{"formula": "BiScO3", "space_group": "C2/c", "property": "surface energy and band edges", "of": {"face": "(1 1 1)", "termination": "half a plane of O, with Bi at 0.24 Å beneath it as cut"}, "method": {"name": "r²SCAN on a slab, with HSE06 for the band edges that are marked so", "program": "dft", "known_error": "In our tests on ten faces, ionisation energies were on average 0.4 eV off in HSE06 and 0.8 in r²SCAN, and up to 1.1 and 1.7 too low (MgO), and seven faces' affinities 0.3 and 0.4 eV off on average, and up to 0.9 and 1.2; the surface energy is untested."}, "notes": ["The cut leaves half of one plane on each side, and a face that ends in a whole plane can have very different values.", "The cut breaks 6.0 Sc–O (2.08 to 2.09 Å) and 3.0 Bi–O (2.52 Å) bonds per nm², besides 3.0 Bi–O (2.90 Å) contacts, for the two new faces together.", "The slab is bare and stoichiometric. A learned potential (PET-OMat) chose its cut and starting positions, from which r²SCAN relaxed it, with its middle held. A reconstruction may have been missed.", "The remaining notes are on the crystal's structure and ground state.", "With spin–orbit coupling a gap in r²SCAN is usually too narrow, so it needn't be nearer the real one than the gap without."], "structure": {"cell": {"a": 9.889, "b": 5.833, "c": 10.063, "beta": 108.47}, "sites": [["Bi", "8f", 0.1354, 0.1826, 0.6337], ["Sc", "4c", 0.25, 0.25, 0], ["Sc", "4e", 0, 0.2479, 0.25], ["O", "8f", 0.0809, 0.182, 0.082], ["O", "8f", 0.1474, 0.0317, 0.8344], ["O", "8f", 0.1602, 0.4642, 0.3673]], "relaxed_in": "r²SCAN", "starting_structure": "a calculated one from the Materials Project", "slab": {"atoms": 100, "thickness_A": 20.6, "surface_cell": {"a": 5.74, "b": 11.63, "gamma": 91.1}}}, "values": {"surface_energy_J_per_m2": 0.76, "ionisation_energy_eV": 5.56, "electron_affinity_eV": 2.33, "ionisation_energy_hse06_eV": 6.0, "electron_affinity_hse06_eV": 2.11, "gap_at_face_eV": 3.23, "tensile_surface_stress_averaged_over_directions_N_per_m": 0.7, "outer_atoms_move_out_from_slab_middle_A": {"O": -0.09}}, "ground_state": {"method": "r²SCAN", "program": "dft", "energy_above_hull_meV_per_atom": 25, "magnetic_order": "none"}, "notes_on_the_results": {"notes": ["The values leave out spin–orbit coupling, which takes the crystal's gap from 3.23 to 2.95 eV, and can move both band edges.", "The remaining notes are on the crystal's structure and ground state.", "The crystal's relaxation began in space group Cc with 20 atoms in the primitive cell, and ended within 0.03 Å of the higher symmetry of space group C2/c.", "Without spin–orbit coupling, a wide gap in r²SCAN of an oxide of Bi is typically within about 10% of the measured edge of absorption."]}, "run_times": {"this_property": ["The learned potential PET-OMat, first guess at the structure, which DFT may not use (20 atoms): 11 s on 4 vCPUs (Intel Xeon).", "The learned potential PET-OMat, screening and relaxations of candidate slabs, 3 runs (at most 128 atoms): from 4.0 min (1 face) to 11 min (15 faces) on 16 vCPUs (AMD EPYC), summing to 20 min.", "r²SCAN relaxation in a fixed cell, 6 runs (cell with vacuum): from 4.4 min (60 atoms, 6 k-points, 8 steps) to 76 min (200 atoms, 4 k-points, 10 steps) on 16 vCPUs (AMD EPYC), summing to 3.4 h.", "r²SCAN single point, 13 runs: from 29 s (40 atoms, 20 k-points) to 47 min (200 atoms, 8 k-points, cell with vacuum) on 16 vCPUs, summing to 79 min.", "r²SCAN single point, 2 runs (20 atoms): 20 s (40 k-points) and 27 s (48 k-points) on 4 vCPUs (AMD EPYC).", "r²SCAN single point (100 atoms, 60 k-points, cell with vacuum): 15 min on 32 vCPUs (AMD EPYC).", "r²SCAN single point with band energies, 2 runs (cell with vacuum): 14 min (100 atoms, 8 k-points, bands at 22 k-points) and 60 min (200 atoms, 4 k-points, bands at 14 k-points) on 16 vCPUs (AMD EPYC).", "r²SCAN single point with band energies, 2 runs (20 atoms, bands at 1 k-point): 10 s (24 k-points) and 10 s (30 k-points) on 4 vCPUs (AMD EPYC).", "r²SCAN single point with band energies (200 atoms, 8 k-points, bands at 14 k-points, cell with vacuum): 35 min on 32 vCPUs (AMD EPYC).", "HSE06 single point with band energies (20 atoms, 24 k-points, bands at 1 k-point): 85 s on 16 vCPUs (AMD EPYC).", "HSE06 single point (60 atoms, 6 k-points, cell with vacuum): 28 min on 16 vCPUs (AMD EPYC).", "HSE06 single point, 2 runs (120 atoms, cell with vacuum): 1.7 h (3 k-points) and 2.2 h (4 k-points) on 32 vCPUs (Intel Xeon).", "Together these used 261 vCPU-hours.", "These runs were for 4 cuts of its faces together."]}}